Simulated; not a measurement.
{"formula": "Ba2GdMoO6", "space_group": "C2/m", "property": "refractive index and optical absorption", "method": {"name": "r²SCAN+U by independent particles, moved to HSE06's gap, without excitons, local fields, phonons or spin–orbit coupling", "program": "dft", "known_error": "We have no test on magnets, and in our tests on 54 other crystals with direct gaps over 1.2 eV, it missed the refractive index measured below the gap by 3% on average."}, "notes": ["Those differ slightly, which adds to the error of any difference between the runs, and can by itself fail a check.", "In a magnet one shift for all transitions is crude, and those within an ion's own shell, which colour many such crystals, are missing. r²SCAN+U misplaces the f levels of Gd, so the transitions from or to them are unreliable.", "The onsets share the error of HSE06's gap. In our one test on a magnet of a 4d or 5d metal HSE06's gap was about 2 eV wider than the measured one, and in 44 magnetic insulators of 3d metals it missed by 0.7 eV on average.", "The remaining notes are on the crystal's structure and ground state.", "The gap in r²SCAN+U may be too narrow, but a U on Mo or W can also open a gap in a crystal that is really a metal.", "r²SCAN+U can choose the wrong magnetic order, or give one to a crystal that really has none."], "caution": "Some of these results are doubtful; see the notes after them.", "structure": {"cell": {"a": 8.336, "b": 8.566, "c": 5.948, "beta": 134.45}, "sites": [["Ba", "4g", 0, 0.2516, 0], ["Gd", "2c", 0, 0, 0.5], ["Mo", "2d", 0, 0.5, 0.5], ["O", "4h", 0, 0.2642, 0.5], ["O", "4i", 0.2419, 0, 0.438], ["O", "4i", 0.2963, 0, 0.0289]], "relaxed_in": "r²SCAN+U (U = 2.7 eV on Mo)", "starting_structure": "a calculated one from the Materials Project"}, "values": {"refractive_index_at_long_wavelengths": 2.21, "electronic_permittivity": 4.88, "refractive_index_at_589_nm": 2.31, "refractive_index_at_589_nm_by_polarisation": {"at 4° from b": 2.3, "at 24° from c": 2.3, "at 20° from a": 2.35}, "birefringence_at_long_wavelengths": 0.056, "birefringence_at_589_nm": 0.052, "abbe_number": null, "onset_of_direct_absorption_at_1_per_μm_eV": 2.57, "onset_above_band_gap_eV": 1.35, "onset_of_direct_absorption_at_10_per_μm_eV": 3.1, "direct_absorption_at_589_nm_per_μm": 0.12, "efficiency_of_an_ideal_solar_cell_0.5_μm_thick_by_direct_absorption_percent": 5.5}, "ground_state": {"method": "r²SCAN+U", "program": "dft", "energy_above_hull_meV_per_atom": 0, "magnetic_order": "antiferromagnetic"}, "notes_on_the_results": {"notes": ["Every transition is moved up by 0.35 eV, which makes the least direct gap 1.26 eV, as in HSE06. The band gap in HSE06 is 1.22 eV, and without phonons nothing is absorbed between the two.", "The transition across r²SCAN+U's least direct gap is forbidden or nearly so: its Kane energy 2|p|²/m is under 0.01 eV. No transition at that point up to 3.0 eV higher has a mean Kane energy of 1 eV.", "Direct absorption that is under 1 per μm, but can still matter in a thick piece, begins at the least direct gap of 1.26 eV.", "Some polarisation reaches 1 per μm at 2.51 eV, but from 2.64 to 2.86 eV none does, and only at 3.11 eV do they all. The first polarisation lies along b and the last along b, 0° apart. In between, the strongest absorption falls back to 0.21 per μm, at 2.82 eV.", "Up to 8 eV, the mean ε₂, smoothed, has peaks of 1.6 at 3.2 eV, 3.8 at 5.0 eV and 6.9 at 7.7 eV.", "Light of 589 nm lies above the direct gap, so the index there is the real part of a complex one, which we haven't tested and which can change fast with the wavelength. The mean index rises by 0.1093 from 656 to 486 nm, for an Abbe number of 12.0, which doesn't count, since the crystal absorbs at or near those wavelengths.", "Sunlight (AM1.5G) offers 39.0 mA/cm² above the band gap of 1.22 eV, of which a film 500 nm thick on a mirror, with no reflection at its front, absorbs 6.8. With only the radiative loss of a perfect absorber with that gap, a film's efficiency would be 5.5%.", "A weaker band lies below the main absorption, and the onset at 1 per μm may be either's.", "HSE06 can hold up moments and open a false gap in a compound of a 4d or 5d metal that is really a metal, as many ruthenates and molybdates are.", "The remaining notes are on the crystal's structure and ground state.", "The crystal's relaxation began in space group P-1 with 10 atoms in the primitive cell, and ended within 0.03 Å of the higher symmetry of space group C2/m."]}, "run_times": {"this_property": ["HSE06 single point with band energies (20 atoms, 24 k-points, bands at 7 k-points, spin-polarised): 63 s on 16 vCPUs (AMD EPYC).", "PBEsol+U single point, 2 runs (20 atoms, 8 k-points, spin-polarised): 9 to 11 s each on 4 vCPUs (AMD EPYC).", "PBEsol+U search for the lowest filling of the orbitals (20 atoms, 8 k-points, spin-polarised, light settings): 2.2 min on 4 vCPUs (AMD EPYC).", "HSE06 single point with band energies (20 atoms, 24 k-points, bands at 7 k-points, spin-polarised): 7.2 min on 16 vCPUs (AMD EPYC).", "r²SCAN+U single point with independent-particle optics, 2 runs (20 atoms, 147 k-points, spin-polarised): 1.7 min (1 k-point for the optics, 81 empty bands) and 42 min (118 empty bands) on 16 vCPUs (AMD EPYC).", "Together these used 14 vCPU-hours."]}}